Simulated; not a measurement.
{"formula": "C4H22Cl3NdO10", "space_group": "P-1", "property": "refractive index and optical absorption", "method": {"name": "r²SCAN+rVV10 by independent particles, moved to HSE06's gap, without excitons, local fields, phonons or spin–orbit coupling", "program": "our DFT code", "known_error": "We have no test with 4f electrons held in the core, and in our tests on 54 other crystals with direct gaps over 1.2 eV, it missed the refractive index measured below the gap by 3% on average."}, "notes": ["The onsets share the error of HSE06's gap. In our tests on 19 crystals other than halides to which it gave over 6 eV, HSE06 missed the measured gap, mostly an edge of absorption, by 0.65 eV on average, and was usually too narrow.", "The remaining notes are on the crystal's structure and ground state.", "Nd is calculated as trivalent, with its 4f electrons held in the core, so their moment and levels are left out. Its PAW file is pslibrary's, regenerated with an added f projector that was set by agreement with VASP.", "The gap in r²SCAN+rVV10 is usually too narrow, but the 4f levels that are left out, above all Pr's and Tb's, can really lie inside a wide gap, and make the real one narrower still."], "values": {"refractive_index_at_long_wavelengths": 1.6, "electronic_permittivity": 2.55, "refractive_index_at_589_nm": 1.61, "refractive_index_at_589_nm_by_polarisation": {"at 41° from b": 1.6, "at 36° from a": 1.61, "at 19° from c": 1.62}, "birefringence_at_long_wavelengths": 0.019, "birefringence_at_589_nm": 0.019, "abbe_number": 63, "onset_of_direct_absorption_at_1_per_μm_eV": 7.08, "onset_above_band_gap_eV": 0.36, "onset_of_direct_absorption_at_10_per_μm_eV": 7.76, "direct_absorption_at_589_nm_per_μm": 0, "efficiency_of_an_ideal_solar_cell_0.5_μm_thick_by_direct_absorption_percent": 0.0}, "structure": {"cell": {"a": 7.385, "b": 10.056, "c": 10.212, "alpha": 85.46, "beta": 85.24, "gamma": 79.17}, "sites": [["Nd", "2i", 0.2351, 0.2423, 0.2548], ["H", "2i", 0.0229, 0.2578, 0.5333], ["H", "2i", 0.0699, 0.4297, 0.6291], ["H", "2i", 0.0874, 0.5368, 0.8483], ["H", "2i", 0.0762, 0.7997, 0.2547], ["H", "2i", 0.1313, 0.7783, 0.8607], ["H", "2i", 0.095, 0.5189, 0.119], ["H", "2i", 0.1186, 0.1404, 0.6834], ["H", "2i", 0.1049, 0.9787, 0.3781], ["H", "2i", 0.0959, 0.2318, 0.9816], ["H", "2i", 0.1287, -0.0001, 0.069], ["H", "2i", 0.1848, 0.8125, 0.7123], ["H", "2i", 0.2178, 0.0234, 0.9034], ["H", "2i", 0.274, 0.5828, 0.4964], ["H", "2i", 0.263, 0.995, 0.4632], ["H", "2i", 0.3756, 0.4094, 0.5264], ["H", "2i", 0.3951, 0.5028, 0.2982], ["H", "2i", 0.3577, 0.2466, 0.7301], ["H", "2i", 0.4148, 0.1663, 0.6036], ["H", "2i", 0.4347, 0.8707, 0.0589], ["H", "2i", 0.4864, 1.0348, 0.7719], ["H", "2i", 0.4337, 0.3531, 0.0078], ["H", "2i", 0.4709, 0.5941, 0.881], ["C", "2i", 0.0802, 0.4449, 0.5216], ["C", "2i", 0.2327, 0.043, 0.0054], ["C", "2i", 0.2673, 0.4788, 0.4759], ["C", "2i", 0.4224, 0.981, 0.048], ["O", "2i", 0.0131, 0.844, 0.333], ["O", "2i", 0.0466, 0.4347, 0.1409], ["O", "2i", 0.0677, 0.3214, 0.4642], ["O", "2i", 0.0794, 0.8099, 0.7762], ["O", "2i", 0.1701, 0.0468, 0.4077], ["O", "2i", 0.2114, 0.1857, 0.0206], ["O", "2i", 0.2913, 0.4616, 0.3374], ["O", "2i", 0.3536, 0.1602, 0.6924], ["O", "2i", 0.4338, 0.0336, 0.1727], ["O", "2i", 0.4515, 0.3414, 0.102], ["Cl", "2i", 0.1637, 0.7116, 0.0767], ["Cl", "2i", 0.3664, 0.4345, 0.8038], ["Cl", "2i", 0.4413, 0.8304, 0.5879]], "relaxed_in": "r²SCAN+rVV10", "starting_structure": "a measured one from the Crystallography Open Database"}, "ground_state": {"method": "r²SCAN+rVV10", "program": "our DFT code", "energy_above_hull_meV_per_atom": 67, "magnetic_order_without_4f_moments": "none"}, "notes_on_the_results": {"notes": ["Every transition is moved up by 1.06 eV, which makes the least direct gap 6.83 eV, as in HSE06. The band gap in HSE06 is 6.72 eV, and without phonons nothing is absorbed between the two.", "The transition across r²SCAN+rVV10's least direct gap, at Γ, is forbidden or nearly so: its Kane energy 2|p|²/m is under 0.01 eV. The first transition at that point whose mean Kane energy is 1 eV or more lies 0.43 eV higher.", "Some polarisation reaches 1 per μm at 6.93 eV, and at 7.21 eV all of them do, a spread of 0.28 eV. The first polarisation lies at 25° from a and the last at 41° from c, 86° apart.", "Up to 14 eV, the mean ε₂, smoothed by 0.1 eV, has peaks of 3.0 at 11.1 eV and 3.3 at 12.5 eV.", "Local fields would lower the index and the absorption most for light polarised perpendicular to its chains. The 4f electrons of Nd are held in the core, so every transition from or to them is missing, and the real crystal can absorb light below these onsets."]}, "run_times": {"this_property": ["Our DFT code, HSE06 single point with band energies (80 atoms, 8 k-points, bands at 4 k-points): 4.4 min on 32 vCPUs (AMD EPYC).", "Our DFT code, r²SCAN+rVV10 single point with independent-particle optics (80 atoms, 24 k-points, 12-point k-mesh for the optics, 336 bands, k·p interpolation between the k-points): 77 s on 16 vCPUs (AMD EPYC).", "Our DFT code, r²SCAN+rVV10 single point with independent-particle optics (80 atoms, 24 k-points, 1 k-point for the optics, 145 empty bands): 48 s on 16 vCPUs (AMD EPYC).", "Together these used 2.9 vCPU-hours."]}}